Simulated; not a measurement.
{"formula": "Cr2(SO4)3", "space_group": "R-3", "property": "relaxed structure and ground state", "method": {"name": "PBE+D3", "program": "dft", "in_general": "The crystal is relaxed with density functional theory in a plane-wave PAW code, using PBE+D3, with spin. That is PBE, a GGA functional, with the D3(BJ) correction for dispersion forces. DFT starts from a learned potential's guess (PET-MAD or PET-OMat) where that lies near the starting structure, and from the starting structure too where the guess goes far. A few collinear magnetic orders are tried wherever a moment survives, and the relaxation keeps the starting symmetry unless such an order lowers it. All this is at 0 K, for perfectly ordered crystals, without zero-point energy, spin–orbit coupling or a Hubbard U."}, "caution": "Some of these results are doubtful; see the notes after them.", "structure": {"cell": {"a": 8.239, "c": 22.275}, "sites": [["Cr", "6c", 0, 0, 0.1442], ["Cr", "6c", 0, 0, 0.3484], ["S", "18f", 0.0019, 0.2904, 0.7496], ["O", "18f", 0.0079, 0.8011, 0.1921], ["O", "18f", 0.0372, 0.2074, 0.0886], ["O", "18f", 0.0856, 0.2269, 0.7017], ["O", "18f", 0.0877, 0.2295, 0.401]], "relaxed_in": "PBE+D3", "starting_structure": "a measured one from the Crystallography Open Database", "before_relaxation": {"space_group": "R-3", "cell": {"a": 8.124, "c": 21.944}, "sites": [["Cr", "6c", 0, 0, 0.1439], ["Cr", "6c", 0, 0, 0.3492], ["S", "18f", 0.0023, 0.2908, 0.7493], ["O", "18f", 0.0073, 0.8036, 0.1927], ["O", "18f", 0.0349, 0.2049, 0.0891], ["O", "18f", 0.0824, 0.2252, 0.7009], ["O", "18f", 0.0849, 0.2271, 0.4008]]}}, "values": {"volume_Å3_per_atom": 12.84, "density_g_per_cm3": 2.98, "formation_energy_eV_per_atom": -1.524, "band_gap_eV": 1.82, "least_direct_gap_eV": 1.85, "magnetic_order": "antiferromagnetic", "net_spin_moment_μB_per_formula_unit": 0.0, "largest_atomic_spin_moment_μB": 2.4}, "measured": ["Measured at an unlisted temperature: a = 8.124 Å and c = 21.944 Å (Zeitschrift für Kristallographie 204, 57, 1993; COD 9011500). The relaxed volume is 4.4% larger. In the measured cell, the relaxed fractional coordinates put every atom within 0.03 Å of its measured place."], "notes_on_the_results": {"notes": ["Relaxed Cr₂(SO₄)₃: space group R-3, 34 atoms in the primitive cell, 12.84 Å³ per atom, 2.98 g/cm³", "Neighbours: Cr1 and Cr2 have 6 O at 1.98 to 2.03 Å [CrO₆ octahedron, angles 84 to 97°]. S has 4 O (2 at 1.48, 1 at 1.49 and 1 at 1.50 Å). O1, O2, O3 and O4 have 1 S at 1.48 to 1.50 Å and 1 Cr at 1.98 to 2.03 Å (S–O–Cr 135 to 151°).", "Formation energy: −1.524 eV per atom, from antiferromagnetic bcc Cr (space group Im-3m), orthorhombic S₈ (space group Fddd) and O₂ molecules.", "D3's coefficients for Cr aren't steady in this crystal. As its lengths go from 85% to 102%, their change moves D3's energy by 34 meV per atom, by the program s-dftd3. In our tests of HSE06+D3, crystals in which it moved by over 8 meV per atom typically came out 2% larger in volume than in r²SCAN+rVV10, and others 3% smaller. So this cell and its energy may be false.", "Magnetism: antiferromagnetic, with no net moment. Spins are opposed in all of the Cr1–Cr2 pairs at 4.55 Å and in all of the Cr2–Cr2 pairs at 4.80 Å. The spins form alternating (012) layers, 2.5 to 3.6 Å apart. The moments within atomic spheres, whose radii are about 0.4 of each atom's shortest bond and so grow with it, are Cr1 ±2.38, Cr2 ±2.40 μB.", "This is the lowest state found from 19 collinear starts. On the structure relaxed from parallel spins, rougher runs with fewer k-points give the states these energies in meV per Cr, by the share of pairs that are opposed: this order (all of Cr1–Cr2 at 4.55 Å, all of Cr2–Cr2 at 4.80 Å and all of Cr1–Cr1 at 4.86 Å), −4.4; all of Cr1–Cr2 at 4.55 Å, all of Cr2–Cr2 at 4.80 Å and none of Cr1–Cr1 at 4.86 Å, −2.5; all of Cr1–Cr2 at 4.55 Å, 2/3 of Cr2–Cr2 at 4.80 Å and 2/3 of Cr1–Cr1 at 4.86 Å, −2.3; parallel, 0. With the full k-points, and relaxed only where that promised a gain, this state lies 4.3 meV per Cr below parallel spins. Relaxing this order promised next to no gain, so its structure is the one to which the parallel start relaxed. The list leaves out further states, from −0.8 up.", "Band gap (PBE+D3): 1.82 eV, indirect, from the zone-boundary point k = (0.5, 0, 0.5) to the zone-boundary point k = (0, 0.5, 1). The least direct gap is 1.85 eV, at a point near k = (0, 0.28, 0.41). Here k is in the reciprocal axes of the conventional cell."], "on_the_method": {"caveats": ["D3's coefficients for Cr aren't steady in this crystal. As its lengths go from 85% to 102%, their change moves D3's energy by 34 meV per atom, by the program s-dftd3. In our tests of HSE06+D3, crystals in which it moved by over 8 meV per atom typically came out 2% larger in volume than in r²SCAN+rVV10, and others 3% smaller. So this cell and its energy may be false.", "D3's coefficients change steeply with this crystal's size, which may have given it a false cell, energy, modulus or magnetic order."]}}, "run_times": {"this_calculation": ["The learned potential PET-OMat, first guess at the structure, which DFT may not use (34 atoms): 10 s on 4 vCPUs (AMD EPYC).", "PBE+D3 single point, 9 runs (34 atoms): from 6 s (16 k-points, light settings) to 11 s (25 k-points, spin-polarised) on 4 vCPUs (AMD EPYC), summing to 78 s.", "PBE+D3 single point, 14 runs (spin-polarised): from 5 s (68 atoms, 16 k-points, light settings) to 67 s (34 atoms, 98 k-points) on 16 vCPUs, summing to 3.5 min.", "PBE+D3 relaxation (34 atoms, 25 k-points, spin-polarised, 7 steps): 8 s on 16 vCPUs (AMD EPYC).", "PBE+D3 single point with band energies, 3 runs (34 atoms, 98 k-points, spin-polarised): from 26 s (bands at 15 k-points) to 2.2 min (bands at 59 k-points) on 16 vCPUs, summing to 3.2 min.", "s-dftd3, D3 dispersion energies at several volumes (34 atoms): 1 s on 4 vCPUs (AMD EPYC).", "Together these used 1.9 vCPU-hours."]}}